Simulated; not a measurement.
{"formula": "HfSb", "space_group": "P2_13", "property": "relaxed structure and formation energy", "method": {"name": "r²SCAN", "program": "dft", "known_error": "On compounds other than oxides and halides in our tests, it missed measured formation enthalpies by 0.06 eV per atom and volumes by 1.6% on average."}, "notes": ["A learned potential took the relaxation's first steps, and DFT finished it. No distortion of lower symmetry was looked for, except any that an order of spins or orbitals brings, so the crystal may be unstable against one.", "The values with spin–orbit coupling rest on a further run, with no atom moved. All the others leave it out.", "The hull is built from a list of measured and predicted phases of these elements, in the same method. Most of those were relaxed by a learned potential and then loosely by DFT, which in a few left the potential's cell as it was.", "In our tests the cohesive energies of 22 transition metals missed by 0.4 eV per atom on average, and a compound carries its elements' errors in proportion.", "The states at the Fermi level are averaged over about 0.1 eV.", "The formation energy is relative to hcp Hf and rhombohedral Sb.", "A real form can lie above another if it is made at high pressure or temperature. DFT can also misrank two forms, as r²SCAN puts rutile above anatase, and hcp Co above bcc."], "values": {"formation_energy_eV_per_atom": -0.612, "energy_above_hull_meV_per_atom": 12, "cohesive_energy_eV_per_atom": 5.07, "band_gap_eV": 0.0, "states_at_fermi_level_per_eV_per_atom": 0.4, "unenhanced_sommerfeld_coefficient_mJ_per_K2_per_mol_of_atoms": 0.93, "density_g_per_cm3": 11.29, "volume_Å3_per_atom": 22.08, "magnetic_order": "none", "formation_energy_with_spin_orbit_eV_per_atom": -0.614, "band_gap_with_spin_orbit_eV": 0.0, "states_at_fermi_level_with_spin_orbit_per_eV_per_atom": 0.4, "dimensions_of_bonding": 3, "is_polar": false, "nearest_neighbours_Å": {"Hf–Sb": 2.92}, "neighbours": {"Hf": "7 Sb (1 at 2.92, 3 at 2.95 and 3 at 3.09 Å) and 6 Hf at 3.45 Å", "Sb": "7 Hf (1 at 2.92, 3 at 2.95 and 3 at 3.09 Å) and 6 Sb at 3.47 Å"}, "lowest_mixture_of_other_formulas": [{"formula": "Hf5Sb3", "space_group": "I4/mcm", "share_of_atoms": 0.533, "formation_energy_eV_per_atom": -0.557, "structure_is_by_analogy": true}, {"formula": "Hf5Sb9", "space_group": "P4/n", "share_of_atoms": 0.467, "formation_energy_eV_per_atom": -0.498, "structure_is_from": "the Materials Project"}], "energy_above_that_mixture_meV_per_atom": -83}, "structure": {"cell": {"a": 5.611}, "sites": [["Hf", "4a", 0.106, 0.106, 0.106], ["Sb", "4a", 0.4068, 0.4068, 0.4068]], "relaxed_in": "r²SCAN", "before_relaxation": {"source": "a calculated one from the Materials Project", "space_group": "P2_13", "cell": {"a": 5.607}, "sites": [["Hf", "4a", 0.1063, 0.1063, 0.1063], ["Sb", "4a", 0.4063, 0.4063, 0.4063]]}}, "notes_on_the_results": {"notes": ["The crystal lies 12 meV per atom above another structure of this formula, one from the Materials Project in space group Cmcm. That structure has a formation energy of −0.624 eV per atom and 23.0 Å³ per atom, and is listed with 12 atoms in its primitive cell. On its own mesh of k-points, that structure's gap is zero in r²SCAN. The Materials Project or the COD lists a sample in that space group.", "The relaxed crystal is itself among the listed phases, one from the Materials Project, and the Materials Project or the COD lists a sample in its space group.", "No lower state came from starting with parallel spins."]}, "run_times": {"relaxation_and_ground_state": ["r²SCAN single point, 5 runs (8 atoms): from 11 s (250 k-points, light settings) to 67 s (250 k-points, spin-polarised, light settings) on 4 vCPUs (AMD EPYC), summing to 2.7 min.", "r²SCAN relaxation (8 atoms, 250 k-points, 4 steps): 64 s on 4 vCPUs (AMD EPYC).", "r²SCAN single point with band energies (8 atoms, 250 k-points, bands at 98 k-points): 57 s on 4 vCPUs (AMD EPYC).", "r²SCAN single point with density of states (8 atoms, 5×5×5 k-mesh, 10×10×10 k-mesh for the density of states): 29 s on 4 vCPUs (AMD EPYC).", "r²SCAN+SOC single point with density of states (8 atoms, 5×5×5 k-mesh, 10×10×10 k-mesh for the density of states): 60 s on 16 vCPUs (AMD EPYC).", "Together these used 37 vCPU-minutes."]}}